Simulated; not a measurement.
{"formula": "Nb2WMo", "space_group": "F-43m", "property": "optical response and colour of a metal", "method": {"name": "r²SCAN", "program": "dft", "known_error": "In our tests on 21 metals, its reflectance near 633 nm missed the measured one by 4 percentage points in the median, but by 19 to 28 in copper, TiN and AuAl₂, and in an earlier test by 38 in VN."}, "notes": ["The spectrum is that of independent particles, without local fields or spin–orbit coupling. The free electrons' damping isn't calculated, but taken as 0.1 eV. The transitions between bands are smeared by 0.1 eV, and their lifetimes, which would smooth peaks and dips, are left out.", "A reflectance is a flat surface's at normal incidence, and the colour is that of its mirror reflection in daylight. They and ε are means over polarisations. The film is free-standing and has that mean ε, and the sunlight is AM1.5G. The sphere is far smaller than the wavelength, and a value for a range is a mean over photon energy.", "The lowest plasmon is taken as the first energy at which ε₁ rises through zero with an ε₂ under 2, or under 5 if that zero is sharp. The strongest peak of energy loss can lie far higher. Over 8 eV ε₁ often grazes zero, so the plasmon can be many eV wide, and another zero could have counted. Its energy hasn't been tested against measurement."], "values": {"unscreened_plasma_energy_of_free_electrons_eV": 8.08, "lowest_plasmon_eV": 11.28, "interband_onset_eV": null, "reflectance_percent": {"450 nm": 58, "550 nm": 58, "633 nm": 59, "650 nm": 60}, "permittivity_at_633_nm": {"ε1": -2.8, "ε2": 24}, "interband_ε2": {"0.5 eV": 43, "0.75 eV": 35, "1 eV": 27, "1.25 eV": 21, "1.5 eV": 26, "2 eV": 24, "3 eV": 22, "5 eV": 24}, "plasmonic_quality_−ε1/ε2_at_633_nm": 0.12, "colour_CIELAB": {"L*": 81, "a*": 1, "b*": 0, "C*": 1}, "sunlight_absorbed_by_an_opaque_piece_percent": 32, "daylight_through_a_10_nm_film_percent": 17, "absorption_of_a_small_sphere_in_water_um2_per_um3": {"400 to 700 nm": 11, "700 to 1350 nm": 4.1}, "mean_interband_ε2_from_800_to_2500_nm": 30}, "structure": {"cell": {"a": 6.439}, "sites": [["Nb", "4a", 0, 0, 0], ["Nb", "4c", 0.25, 0.25, 0.25], ["W", "4b", 0.5, 0.5, 0.5], ["Mo", "4d", 0.75, 0.75, 0.75]], "relaxed_in": "r²SCAN", "starting_structure": "a calculated one from the Open Quantum Materials Database"}, "ground_state": {"method": "r²SCAN", "program": "dft", "energy_above_hull_meV_per_atom": 25, "magnetic_order": "none"}, "notes_on_the_results": {"notes": ["The mean ε₁ first rises through zero at 3.69 eV, but with an ε₂ of 15 that is too damped to count as a plasmon. The lowest zero that is sharp, or has little loss, is the plasmon at 11.28 eV.", "Up to 8 eV, the mean ε₂ of the transitions between bands has local peaks of 27 at 1.6 eV and 24 at 5.1 eV. It is already over 1 at 0.3 eV, the lowest energy that is looked at, so no onset is given. A clear window, in which it stays under 1 just above the plasmon, is looked for only where the plasmon lies under 5 eV.", "The absorption of a small sphere of it in water has no strong, clear peak between 0.5 and 5 eV, but rises to 22 μm² per μm³ by 5 eV. The sphere's plasmon needs ε₁ near −3.5 and a small ε₂.", "The remaining notes are on the crystal's structure and ground state.", "Another structure of this formula, one built by analogy with a form of Ta₂WMo, in space group Fm-3m, lies 10 meV per atom below the crystal."]}, "run_times": {"this_property": ["r²SCAN single point with independent-particle optics (4 atoms, 1,024 k-points, 69 bands, k·p interpolation between the k-points): 19 s on 4 vCPUs (AMD EPYC)."]}}